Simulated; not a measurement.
{"material": "amorphous SiO₂/largely crystalline HfO₂ with an oxide layer of 75% Ta and 25% Ca", "family": "dipole layers between amorphous silica and largely crystalline hafnia", "design": {"dopant": "Ca", "codopant": "Ta", "share": 75}, "added_cations_1e14_per_cm2": {"Ca": 1.81, "Ta": 5.44}, "method": "Learned potentials made this structure. NEP89 quenched the two films, and PET-MAD relaxed them, and then, with every mass set to 25 u, melted the middle of the stack at 5000 K, held it at 3200 K for 4.5 ps, cooled it to 1400 K in 9 ps and then to 100 K, and relaxed it. r²SCAN at 500 eV (PAW, Γ point, dipole correction) then relaxed it for up to 12 steps, towards 0.12 eV/Å. Atoms tagged 0 stayed where the potentials put them, and those tagged 2 moved as one body. The undoped stacks' and crystalline oxides' values were calculated beforehand in the DFT code, with the same PAW files. A threshold shift is the vacuum step of a blank, which is the same stack with a layer of HfO₂, less this stack's.", "check_against_measurements": "This method missed its check: for six elements, differences between mean shifts were 0.32 V off, where 0.25 was allowed and predicting no change gives 0.44. That supports a large change's direction, and not its size. The other quantities are unchecked. No measured shift was compared for Ca.", "limits": "There is no silicon channel, gate metal or fixed charge, and the layer was put at the interface by hand. The potentials have no explicit long-range electrostatics. PET-MAD's energies favour large dipoles more than r²SCAN's do, so it probably exaggerates differences between layers. The slab's free faces can set its gap. The melt's height is fixed by an assumed volume for each oxide, which the added thickness mostly repeats.", "note": "This is one small glass. Its step scatters from glass to glass by 0.6 to 1.2 V, depending on the layer, so only the mean of many is a prediction. A state's shares are as the DFT code divides it among the atoms, and another division would give other shares.", "zero_of_the_shifts": "The blank only adds HfO₂ to HfO₂, which should shift nothing, yet its vacuum step lies 0.26 ± 0.05 V from that of the stack with no layer, for an unknown cause. So the zero of these shifts is unsure by about that much, and those from the blank were mostly more negative than the measured ones.", "threshold_shift_of_all_cells_V": {"mean": -0.268, "standard_error": 0.07, "cells": 128, "mean_from_the_stack_with_no_layer": -0.003}, "r2SCAN": {"vacuum_step_hafnia_less_silica_eV": -1.174, "slab_gap_eV": 3.937, "highest_filled_state_shares": {"O": 0.95, "Si": 0.0, "Hf": 0.03, "Ta": 0.01, "Ca": 0.0}, "lowest_empty_state_shares": {"O": 0.33, "Si": 0.01, "Hf": 0.02, "Ta": 0.63, "Ca": 0.01}, "threshold_shift_V": -0.103, "largest_force_left_eV_per_angstrom": 0.072, "dopants": {"Ca": {"effective_coordination_number": 5.66, "oxygen_bond_angstrom": 2.398, "share_of_its_oxygens_on_Si": 0.17, "share_of_its_oxygens_on_Hf": 0.67}, "Ta": {"effective_coordination_number": 4.89, "oxygen_bond_angstrom": 1.928, "share_of_its_oxygens_on_Si": 0.24, "share_of_its_oxygens_on_Hf": 0.48}}, "Si_O_Si_bridges": 44, "oxygens_on_one_Si": 8, "O_O_bonds": 0}, "structure_from_the_learned_potentials": {"cell_angstrom": [10.5, 10.5, 30.0], "elements": "O O O O O O Si O Si Si Si O O O O O Si Si Si O O O O O O Si Si Si O O O Si O O O O Si O O O O Si O O O O Si Si O O Si Si O O Si O O O O O Si Si Si Si O O O Si O O O Si O O Hf O O Hf Hf Hf O O O Hf O O O O Hf O O O Hf O O Hf O O O O Hf O Hf O O Hf O O O O O O Hf Hf Hf O Hf Hf O O O Hf Hf O Hf O O O Hf O Hf O O O O O O O O Hf Hf O O Hf O Ta O Ta O Ca O O Ta O O O O O O Ca O O Ta O O Ta O O Ta", "tags": "0100011001001011101011011001110111101000011011110111000011000001101010102222111211211221221221212221112212222111221111111222111212112121212222111111111111111111111111111", "positions_angstrom": [[2.609, 7.785, 8.511], [6.191, 5.12, 12.105], [5.663, 5.964, 8.728], [4.306, 8.141, 6.562], [8.296, 1.01, 6.399], [7.508, 7.232, 12.65], [7.679, 0.176, 11.759], [8.242, 5.737, 7.722], [5.286, 4.387, 8.661], [10.407, 4.719, 12.001], [10.488, 8.053, 6.676], [6.395, 3.799, 7.652], [2.646, 3.176, 10.101], [2.153, 3.563, 5.942], [5.294, 3.659, 10.06], [0.994, 9.74, 9.881], [1.477, 7.233, 12.157], [8.825, 5.439, 6.236], [1.256, 8.216, 9.327], [3.838, 4.085, 7.999], [4.491, 1.251, 10.306], [3.238, 7.327, 15.048], [0.274, 1.742, 6.232], [6.096, 3.447, 14.219], [5.266, 8.41, 13.642], [6.728, 1.001, 6.729], [0.624, 3.317, 6.476], [3.556, 5.758, 15.477], [7.608, 6.592, 10.127], [9.167, 0.16, 11.034], [6.477, 1.127, 8.357], [5.6, 0.344, 9.5], [0.844, 5.851, 12.691], [6.622, 10.222, 10.6], [4.426, 5.296, 14.146], [6.797, 8.0, 7.746], [1.075, 3.292, 9.614], [1.538, 8.068, 6.158], [9.853, 0.628, 8.427], [2.889, 5.972, 6.487], [6.051, 10.086, 6.305], [3.669, 8.201, 13.737], [0.518, 1.877, 10.198], [4.785, 4.361, 5.582], [4.248, 3.265, 12.291], [3.074, 7.446, 12.432], [4.1, 2.791, 10.722], [10.357, 0.43, 9.934], [9.567, 6.902, 5.938], [0.39, 4.457, 10.484], [6.914, 8.321, 13.659], [7.515, 5.977, 11.653], [9.976, 4.324, 5.907], [4.895, 9.647, 8.627], [7.15, 6.618, 8.54], [6.222, 2.207, 5.745], [7.294, 8.013, 15.192], [1.21, 7.243, 10.587], [7.487, 4.775, 5.473], [0.604, 3.731, 8.031], [3.409, 4.463, 6.465], [5.507, 8.925, 7.308], [6.265, 3.812, 6.031], [5.221, 4.31, 13.132], [2.874, 9.607, 14.049], [0.049, 7.833, 8.328], [0.217, 3.4, 12.911], [2.859, 7.511, 6.927], [8.841, 5.091, 11.925], [9.984, 9.557, 6.327], [7.567, 9.71, 13.105], [9.77, 0.587, 6.82], [8.965, 3.571, 22.513], [1.972, 8.822, 22.52], [7.215, 10.236, 22.998], [3.715, 1.176, 24.527], [9.12, 9.966, 18.938], [3.98, 0.516, 18.785], [1.911, 3.331, 20.315], [5.467, 2.323, 24.101], [0.236, 4.692, 20.68], [7.213, 7.444, 20.706], [3.721, 8.868, 24.478], [1.892, 3.207, 16.863], [4.239, 5.998, 16.924], [1.968, 6.1, 22.71], [7.218, 6.427, 24.522], [0.205, 9.986, 20.906], [7.217, 4.986, 22.997], [1.968, 3.573, 22.516], [7.181, 1.527, 12.473], [5.47, 3.569, 22.514], [3.716, 10.235, 23.001], [5.502, 4.622, 18.982], [8.967, 8.82, 22.516], [7.219, 5.968, 19.213], [0.218, 6.427, 24.524], [5.466, 0.849, 22.712], [7.217, 1.178, 24.523], [0.181, 2.065, 20.793], [0.219, 6.079, 19.02], [2.01, 7.129, 18.816], [8.966, 2.324, 24.098], [3.718, 3.618, 24.472], [8.967, 7.134, 19.009], [1.969, 7.572, 24.102], [1.968, 0.85, 22.712], [0.216, 1.178, 24.525], [3.719, 6.425, 24.523], [3.543, 2.134, 20.162], [8.661, 2.337, 14.476], [3.616, 4.656, 20.784], [0.217, 10.237, 23.001], [3.718, 4.986, 22.996], [8.996, 8.536, 20.443], [7.358, 6.251, 17.15], [5.382, 3.219, 20.352], [3.774, 5.946, 19.049], [7.274, 4.693, 20.89], [3.386, 1.812, 17.123], [1.199, 2.191, 18.579], [5.468, 7.572, 24.098], [1.967, 2.323, 24.1], [0.216, 8.868, 24.476], [5.483, 8.532, 20.426], [3.83, 9.955, 20.681], [5.601, 1.784, 18.834], [8.967, 0.847, 22.71], [2.029, 8.574, 20.347], [5.466, 8.821, 22.513], [7.292, 0.709, 19.239], [5.479, 7.163, 18.878], [5.468, 6.098, 22.708], [8.804, 4.558, 18.802], [7.215, 8.869, 24.473], [2.109, 4.531, 18.587], [7.217, 3.62, 24.474], [3.728, 7.404, 20.603], [0.214, 3.62, 24.471], [0.217, 4.988, 22.998], [8.968, 7.572, 24.101], [8.968, 6.099, 22.71], [7.274, 9.991, 20.867], [8.921, 3.348, 20.393], [9.954, 8.274, 15.368], [10.498, 2.31, 14.409], [8.73, 5.278, 14.962], [8.826, 6.701, 16.006], [1.978, 1.979, 15.009], [5.543, 7.982, 16.778], [10.29, 6.097, 17.054], [10.498, 3.06, 16.183], [3.294, 0.52, 15.606], [0.746, 8.441, 12.91], [9.004, 1.887, 18.83], [0.293, 7.493, 20.608], [7.219, 2.173, 20.652], [4.914, 0.875, 14.59], [1.546, 10.122, 16.076], [8.33, 3.536, 16.67], [2.36, 4.725, 15.676], [7.049, 1.566, 16.23], [6.678, 1.699, 14.434], [1.84, 10.204, 19.006], [10.424, 0.44, 13.961], [0.149, 0.737, 19.375], [5.747, 9.783, 18.81], [4.047, 9.898, 16.917], [0.696, 9.366, 14.591]]}, "structure_after_r2SCAN": {"cell_angstrom": [10.5, 10.5, 30.0], "elements": "O O O O O O Si O Si Si Si O O O O O Si Si Si O O O O O O Si Si Si O O O Si O O O O Si O O O O Si O O O O Si Si O O Si Si O O Si O O O O O Si Si Si Si O O O Si O O O Si O O Hf O O Hf Hf Hf O O O Hf O O O O Hf O O O Hf O O Hf O O O O Hf O Hf O O Hf O O O O O O Hf Hf Hf O Hf Hf O O O Hf Hf O Hf O O O Hf O Hf O O O O O O O O Hf Hf O O Hf O Ta O Ta O Ca O O Ta O O O O O O Ca O O Ta O O Ta O O Ta", "tags": "0100011001001011101011011001110111101000011011110111000011000001101010102222111211211221221221212221112212222111221111111222111212112121212222111111111111111111111111111", "positions_angstrom": [[2.609, 7.785, 8.511], [6.52, 5.058, 12.044], [5.663, 5.964, 8.728], [4.306, 8.141, 6.562], [8.296, 1.01, 6.399], [7.568, 7.418, 12.489], [7.754, 0.252, 11.665], [8.242, 5.737, 7.722], [5.286, 4.387, 8.661], [10.636, 4.83, 11.908], [10.488, 8.053, 6.676], [6.395, 3.799, 7.652], [2.716, 3.151, 10.137], [2.153, 3.563, 5.942], [5.347, 3.647, 10.043], [1.062, 9.767, 9.835], [1.692, 7.233, 12.07], [8.825, 5.439, 6.236], [1.26, 8.229, 9.308], [3.838, 4.085, 7.999], [4.548, 1.236, 10.339], [3.239, 7.362, 14.716], [0.274, 1.742, 6.232], [6.303, 3.418, 14.192], [5.398, 8.492, 13.65], [6.728, 1.001, 6.729], [0.624, 3.317, 6.476], [3.766, 5.87, 15.177], [7.671, 6.652, 10.075], [9.242, 0.131, 10.992], [6.477, 1.127, 8.357], [5.623, 0.329, 9.501], [1.269, 5.77, 12.597], [6.674, 10.202, 10.577], [4.754, 5.446, 13.939], [6.797, 8.0, 7.746], [1.155, 3.297, 9.588], [1.538, 8.068, 6.158], [9.853, 0.628, 8.427], [2.889, 5.972, 6.487], [6.051, 10.086, 6.305], [3.799, 8.308, 13.517], [0.57, 1.894, 10.17], [4.785, 4.361, 5.582], [4.43, 3.299, 12.292], [3.287, 7.612, 12.143], [4.179, 2.785, 10.748], [10.423, 0.444, 9.904], [9.567, 6.902, 5.938], [0.528, 4.533, 10.378], [7.046, 8.426, 13.598], [7.71, 6.081, 11.601], [9.976, 4.324, 5.907], [4.895, 9.647, 8.627], [7.15, 6.618, 8.54], [6.222, 2.207, 5.745], [7.514, 8.062, 15.082], [1.184, 7.264, 10.564], [7.487, 4.775, 5.473], [0.604, 3.731, 8.031], [3.409, 4.463, 6.465], [5.507, 8.925, 7.308], [6.265, 3.812, 6.031], [5.497, 4.306, 13.064], [3.011, 9.709, 13.815], [0.049, 7.833, 8.328], [0.306, 3.423, 12.699], [2.859, 7.511, 6.927], [9.142, 5.399, 11.845], [9.984, 9.557, 6.327], [7.586, 9.916, 13.128], [9.77, 0.587, 6.82], [9.295, 3.579, 22.074], [2.302, 8.83, 22.081], [7.545, 10.243, 22.56], [4.045, 1.184, 24.088], [9.452, 10.021, 18.468], [4.27, 0.568, 18.418], [2.235, 3.356, 19.926], [5.797, 2.331, 23.662], [0.589, 4.711, 20.304], [7.571, 7.452, 20.293], [4.05, 8.875, 24.04], [2.126, 3.296, 16.522], [4.464, 6.188, 16.589], [2.298, 6.108, 22.272], [7.548, 6.434, 24.084], [0.496, 9.999, 20.466], [7.547, 4.993, 22.558], [2.298, 3.58, 22.077], [7.333, 1.671, 12.268], [5.8, 3.577, 22.075], [4.046, 10.243, 22.563], [5.812, 4.648, 18.557], [9.297, 8.828, 22.078], [7.538, 5.966, 18.817], [0.548, 6.434, 24.086], [5.795, 0.856, 22.274], [7.547, 1.185, 24.084], [0.49, 2.068, 20.396], [0.506, 6.09, 18.631], [2.311, 7.162, 18.429], [9.296, 2.331, 23.659], [4.048, 3.626, 24.034], [9.237, 7.243, 18.425], [2.299, 7.579, 23.664], [2.297, 0.858, 22.273], [0.546, 1.186, 24.086], [4.049, 6.432, 24.084], [3.862, 2.164, 19.793], [8.822, 2.36, 14.331], [3.947, 4.682, 20.376], [0.547, 10.245, 22.562], [4.047, 4.993, 22.558], [9.287, 8.587, 19.967], [7.701, 5.889, 16.755], [5.71, 3.249, 19.93], [4.089, 5.994, 18.668], [7.573, 4.681, 20.456], [3.665, 1.929, 16.756], [1.521, 2.234, 18.21], [5.798, 7.58, 23.66], [2.297, 2.331, 23.662], [0.546, 8.876, 24.037], [5.842, 8.576, 19.995], [4.169, 9.981, 20.264], [5.879, 1.828, 18.418], [9.297, 0.855, 22.272], [2.329, 8.589, 19.923], [5.795, 8.828, 22.075], [7.599, 0.764, 18.687], [5.847, 7.186, 18.478], [5.798, 6.105, 22.269], [9.23, 4.635, 18.486], [7.544, 8.876, 24.034], [2.427, 4.58, 18.214], [7.547, 3.627, 24.036], [4.062, 7.454, 20.173], [0.544, 3.627, 24.033], [0.547, 4.995, 22.559], [9.298, 7.58, 23.663], [9.298, 6.107, 22.272], [7.59, 10.02, 20.374], [9.258, 3.336, 19.99], [10.114, 8.468, 15.395], [10.672, 2.321, 14.177], [9.15, 5.51, 14.536], [9.141, 6.73, 15.802], [2.164, 2.042, 14.67], [5.707, 8.201, 16.489], [10.688, 6.032, 16.661], [10.718, 3.135, 15.897], [3.489, 0.637, 15.293], [0.902, 8.324, 12.929], [9.337, 1.947, 18.378], [0.549, 7.517, 20.162], [7.549, 2.181, 20.159], [5.11, 0.908, 14.281], [1.728, 10.302, 15.885], [8.534, 3.664, 16.337], [2.65, 4.761, 15.337], [7.284, 1.336, 16.06], [6.907, 1.628, 14.271], [2.166, 10.246, 18.638], [10.569, 0.448, 13.734], [0.461, 0.764, 18.952], [6.04, 9.81, 18.345], [4.222, 9.966, 16.579], [0.858, 9.433, 14.484]]}, "run_times": ["melt and quench of 2 cells with the learned potential PET-MAD, 64 runs (169 atoms): 2,121 to 4,996 s each on 4 vCPUs (AMD EPYC, Intel Xeon).", "r²SCAN relaxation, 128 runs (169 atoms): 104 to 1,045 s each on 16 vCPUs (AMD EPYC, Intel Xeon).", "HSE06 single point, 4 runs (169 atoms): 406 to 755 s each on 16 vCPUs (AMD EPYC)."]}